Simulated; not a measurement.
{"material": "amorphous SiO₂/largely crystalline HfO₂ with an oxide layer of 50% Be and 50% Y", "family": "dipole layers between amorphous silica and largely crystalline hafnia", "design": {"dopant": "Be", "codopant": "Y", "share": 50}, "added_cations_1e14_per_cm2": {"Be": 3.63, "Y": 3.63}, "method": "Learned potentials made this structure. NEP89 quenched the two films, and PET-MAD relaxed them, and then, with every mass set to 25 u, melted the middle of the stack at 5000 K, held it at 3200 K for 4.5 ps, cooled it to 1400 K in 9 ps and then to 100 K, and relaxed it. r²SCAN at 500 eV (PAW, Γ point, dipole correction) then relaxed it for up to 12 steps, towards 0.12 eV/Å. Atoms tagged 0 stayed where the potentials put them, and those tagged 2 moved as one body. The undoped stacks' and crystalline oxides' values were calculated beforehand in the DFT code, with the same PAW files. A threshold shift is the vacuum step of a blank, which is the same stack with a layer of HfO₂, less this stack's.", "check_against_measurements": "This method missed its check: for six elements, differences between mean shifts were 0.32 V off, where 0.25 was allowed and predicting no change gives 0.44. That supports a large change's direction, and not its size. The other quantities are unchecked. No measured shift was compared for Be. Measured with Y alone, in other stacks: −0.14 V for 0.1 nm of its oxide, and −0.22 V for 0.7 nm (Zheng et al., IEEE Transactions on Electron Devices, 2022).", "limits": "There is no silicon channel, gate metal or fixed charge, and the layer was put at the interface by hand. The potentials have no explicit long-range electrostatics. PET-MAD's energies favour large dipoles more than r²SCAN's do, so it probably exaggerates differences between layers. The slab's free faces can set its gap. The melt's height is fixed by an assumed volume for each oxide, which the added thickness mostly repeats.", "note": "This is one small glass. Its step scatters from glass to glass by 0.6 to 1.2 V, depending on the layer, so only the mean of many is a prediction. A state's shares are as the DFT code divides it among the atoms, and another division would give other shares.", "zero_of_the_shifts": "The blank only adds HfO₂ to HfO₂, which should shift nothing, yet its vacuum step lies 0.26 ± 0.05 V from that of the stack with no layer, for an unknown cause. So the zero of these shifts is unsure by about that much, and those from the blank were mostly more negative than the measured ones. This layer's mean shift is negative from the blank and positive from the stack with no layer, so the calculation doesn't show which way it moves a threshold.", "threshold_shift_of_all_cells_V": {"mean": -0.148, "standard_error": 0.07, "cells": 128, "mean_from_the_stack_with_no_layer": 0.117}, "r2SCAN": {"vacuum_step_hafnia_less_silica_eV": -1.415, "slab_gap_eV": 3.832, "highest_filled_state_shares": {"O": 0.93, "Si": 0.0, "Hf": 0.03, "Y": 0.03, "Be": 0.01}, "lowest_empty_state_shares": {"O": 0.4, "Si": 0.0, "Hf": 0.6, "Y": 0.0, "Be": 0.0}, "threshold_shift_V": 0.465, "largest_force_left_eV_per_angstrom": 0.071, "dopants": {"Be": {"effective_coordination_number": 2.87, "oxygen_bond_angstrom": 1.545, "share_of_its_oxygens_on_Si": 0.78, "share_of_its_oxygens_on_Hf": 0.0}, "Y": {"effective_coordination_number": 5.7, "oxygen_bond_angstrom": 2.281, "share_of_its_oxygens_on_Si": 0.55, "share_of_its_oxygens_on_Hf": 0.4}}, "Si_O_Si_bridges": 41, "oxygens_on_one_Si": 14, "O_O_bonds": 0}, "structure_from_the_learned_potentials": {"cell_angstrom": [10.5, 10.5, 28.0], "elements": "O O O O Si O O Si O O O Si O O Si O O Si O O O O O O O O O O Si O Si O Si O O Si O Si O O O O Si O Si O O Si O O Si Si Si O O Si O O O O O Si Si O Si Si O Si Si Si O O O O O O O O O O Hf Hf Hf Hf Hf O Hf O O Hf Hf O O O O O O O O Hf O O O Hf Hf O Hf O O Hf Hf O Hf O O Hf O O O O O O Hf O O Hf Hf Hf O O Hf Hf Hf O Hf O O O O O O O O O Y Y O O O O O O O Be Be O Be O Y O Be Y", "tags": "010000101011000010001100101101100111011101101010101010001111111000110110212121212221211122121222221122121221111222212111122112112111222211111221111111111111111111", "positions_angstrom": [[1.927, 1.31, 7.582], [8.578, 8.704, 12.391], [3.949, 4.829, 5.81], [0.362, 1.265, 5.461], [1.901, 1.433, 5.949], [4.692, 8.739, 5.326], [8.156, 8.139, 16.554], [2.369, 4.428, 5.94], [10.249, 3.988, 11.459], [0.579, 6.617, 7.384], [8.905, 6.094, 11.79], [6.179, 7.076, 10.033], [9.398, 4.539, 7.161], [5.057, 4.369, 8.011], [8.849, 8.543, 6.006], [2.846, 0.21, 5.434], [0.71, 9.701, 12.034], [0.757, 1.27, 8.698], [10.086, 7.746, 5.285], [2.122, 8.178, 5.805], [9.158, 0.775, 12.035], [0.939, 6.281, 11.794], [7.41, 8.107, 5.373], [7.438, 3.297, 8.387], [5.919, 3.019, 10.544], [5.612, 6.641, 6.62], [5.036, 7.649, 9.05], [2.359, 8.226, 10.751], [5.364, 5.053, 6.58], [2.454, 3.898, 11.354], [5.962, 3.13, 12.211], [6.166, 9.104, 7.444], [8.04, 3.655, 6.91], [5.753, 0.222, 15.1], [10.406, 5.368, 9.431], [8.884, 8.41, 9.192], [9.86, 1.13, 7.893], [0.128, 0.554, 12.727], [5.482, 1.843, 13.12], [0.842, 2.54, 9.669], [2.357, 2.89, 5.387], [8.489, 9.837, 9.878], [7.651, 6.865, 15.635], [6.804, 4.389, 6.099], [1.101, 3.062, 11.178], [1.598, 4.3, 7.396], [4.484, 9.928, 12.715], [5.981, 8.136, 6.137], [6.75, 10.425, 11.718], [1.528, 5.65, 5.186], [4.655, 0.608, 13.887], [9.491, 1.085, 6.306], [6.162, 4.006, 9.236], [8.904, 10.156, 5.854], [3.611, 9.394, 7.632], [0.962, 7.053, 5.867], [3.072, 6.045, 12.744], [10.344, 8.126, 9.899], [7.717, 7.395, 9.65], [1.076, 10.419, 9.558], [6.213, 5.45, 10.035], [8.284, 10.005, 11.512], [5.428, 9.542, 11.451], [8.875, 8.168, 7.58], [4.966, 9.235, 8.523], [0.256, 5.11, 7.899], [5.788, 7.918, 11.415], [10.207, 5.59, 10.993], [3.306, 9.262, 6.033], [1.037, 9.116, 10.534], [4.981, 10.051, 9.921], [8.444, 2.309, 6.086], [2.519, 6.558, 22.752], [2.467, 0.194, 19.186], [2.515, 1.309, 22.755], [9.183, 3.399, 15.316], [6.016, 8.998, 22.811], [9.55, 2.697, 18.74], [4.264, 1.348, 20.801], [6.164, 8.032, 18.446], [9.517, 5.187, 21.281], [4.267, 2.601, 22.385], [0.768, 7.85, 22.383], [9.597, 4.047, 17.207], [7.766, 7.851, 22.382], [6.02, 2.708, 19.061], [0.762, 6.793, 18.648], [9.486, 0.18, 19.125], [7.766, 1.351, 20.8], [0.767, 2.6, 22.384], [0.786, 1.611, 18.665], [2.517, 8.999, 22.814], [0.757, 0.207, 17.197], [0.768, 4.072, 20.995], [0.763, 1.35, 20.799], [2.517, 3.75, 22.812], [9.515, 6.555, 22.753], [7.764, 6.6, 20.798], [7.903, 5.67, 16.856], [2.455, 9.438, 17.573], [6.015, 6.557, 22.753], [9.517, 3.746, 22.806], [2.54, 5.511, 19.08], [2.519, 10.437, 21.286], [9.58, 9.466, 17.451], [6.016, 1.308, 22.755], [6.016, 5.187, 21.282], [7.62, 2.945, 17.193], [9.432, 5.443, 19.074], [7.826, 6.828, 18.675], [4.23, 1.64, 18.75], [7.766, 9.324, 20.995], [6.017, 10.437, 21.285], [9.517, 8.995, 22.806], [6.017, 3.749, 22.81], [7.729, 1.536, 18.687], [4.264, 6.598, 20.796], [8.557, 6.599, 14.284], [0.895, 2.894, 16.921], [2.883, 4.21, 15.404], [4.098, 0.299, 17.239], [4.266, 4.072, 20.995], [4.266, 7.849, 22.383], [3.25, 1.125, 14.407], [4.334, 5.585, 17.131], [7.767, 2.601, 22.383], [5.787, 9.682, 17.104], [5.943, 4.12, 17.512], [4.267, 9.322, 20.996], [5.989, 0.175, 18.989], [2.54, 4.227, 17.381], [4.325, 6.949, 18.593], [9.518, 10.437, 21.283], [0.77, 9.323, 20.996], [2.517, 5.186, 21.282], [7.766, 4.073, 20.994], [4.28, 3.039, 17.317], [6.112, 6.956, 15.259], [6.104, 5.52, 19.088], [0.702, 5.4, 17.19], [2.449, 2.742, 18.936], [9.517, 1.305, 22.756], [0.766, 6.598, 20.798], [7.413, 3.352, 12.913], [1.551, 2.467, 14.706], [7.213, 2.226, 15.004], [7.794, 0.198, 17.088], [0.848, 4.422, 13.77], [1.08, 1.851, 12.254], [6.004, 3.941, 15.435], [4.924, 4.333, 12.606], [2.533, 7.992, 18.963], [4.127, 8.351, 17.007], [1.606, 5.415, 12.973], [2.319, 7.042, 11.669], [0.778, 8.234, 17.131], [8.62, 7.289, 12.801], [0.105, 0.742, 14.297], [4.577, 5.416, 14.719], [9.46, 8.026, 18.881], [3.557, 4.688, 12.039], [9.197, 4.52, 13.504]]}, "structure_after_r2SCAN": {"cell_angstrom": [10.5, 10.5, 28.0], "elements": "O O O O Si O O Si O O O Si O O Si O O Si O O O O O O O O O O Si O Si O Si O O Si O Si O O O O Si O Si O O Si O O Si Si Si O O Si O O O O O Si Si O Si Si O Si Si Si O O O O O O O O O O Hf Hf Hf Hf Hf O Hf O O Hf Hf O O O O O O O O Hf O O O Hf Hf O Hf O O Hf Hf O Hf O O Hf O O O O O O Hf O O Hf Hf Hf O O Hf Hf Hf O Hf O O O O O O O O O Y Y O O O O O O O Be Be O Be O Y O Be Y", "tags": "010000101011000010001100101101100111011101101010101010001111111000110110212121212221211122121222221122121221111222212111122112112111222211111221111111111111111111", "positions_angstrom": [[1.927, 1.31, 7.582], [8.545, 8.72, 12.29], [3.949, 4.829, 5.81], [0.362, 1.265, 5.461], [1.901, 1.433, 5.949], [4.692, 8.739, 5.326], [7.94, 8.228, 16.262], [2.369, 4.428, 5.94], [10.1, 3.986, 11.37], [0.579, 6.617, 7.384], [8.758, 6.1, 11.651], [6.146, 7.047, 10.005], [9.398, 4.539, 7.161], [5.057, 4.369, 8.011], [8.849, 8.543, 6.006], [2.846, 0.21, 5.434], [0.668, 9.694, 12.014], [0.757, 1.27, 8.698], [10.086, 7.746, 5.285], [2.122, 8.178, 5.805], [9.097, 0.78, 11.852], [0.78, 6.32, 11.796], [7.41, 8.107, 5.373], [7.438, 3.297, 8.387], [5.788, 2.957, 10.434], [5.612, 6.641, 6.62], [5.0, 7.642, 9.037], [2.282, 8.193, 10.702], [5.364, 5.053, 6.58], [2.307, 3.924, 11.298], [5.777, 3.092, 12.085], [6.166, 9.104, 7.444], [8.04, 3.655, 6.91], [5.577, 0.212, 14.893], [10.427, 5.407, 9.414], [8.803, 8.421, 9.17], [9.86, 1.13, 7.893], [0.009, 0.538, 12.632], [5.181, 1.846, 12.955], [0.773, 2.572, 9.616], [2.357, 2.89, 5.387], [8.296, 9.832, 9.798], [7.465, 6.918, 15.386], [6.804, 4.389, 6.099], [0.969, 3.079, 11.128], [1.598, 4.3, 7.396], [4.316, 9.874, 12.602], [5.981, 8.136, 6.137], [6.661, 10.415, 11.776], [1.528, 5.65, 5.186], [4.432, 0.587, 13.735], [9.491, 1.085, 6.306], [6.143, 3.989, 9.21], [8.904, 10.156, 5.854], [3.611, 9.394, 7.632], [0.962, 7.053, 5.867], [2.924, 6.041, 12.685], [10.257, 8.188, 9.886], [7.668, 7.353, 9.578], [1.071, 10.439, 9.568], [6.187, 5.42, 10.035], [8.178, 10.012, 11.433], [5.366, 9.514, 11.426], [8.875, 8.168, 7.58], [4.966, 9.235, 8.523], [0.256, 5.11, 7.899], [5.777, 7.904, 11.385], [10.103, 5.601, 10.945], [3.306, 9.262, 6.033], [0.984, 9.12, 10.513], [4.976, 10.056, 9.904], [8.444, 2.309, 6.086], [2.332, 6.583, 22.449], [2.282, 0.214, 18.883], [2.328, 1.334, 22.452], [9.007, 3.345, 15.119], [5.83, 9.023, 22.508], [9.387, 2.72, 18.494], [4.077, 1.373, 20.498], [5.98, 8.054, 18.176], [9.331, 5.212, 20.978], [4.08, 2.627, 22.082], [0.581, 7.875, 22.079], [9.428, 4.072, 16.98], [7.579, 7.876, 22.079], [5.831, 2.72, 18.793], [0.576, 6.844, 18.339], [9.3, 0.198, 18.815], [7.579, 1.376, 20.497], [0.58, 2.625, 22.08], [0.62, 1.631, 18.386], [2.331, 9.024, 22.511], [0.594, 0.252, 16.9], [0.582, 4.097, 20.691], [0.576, 1.375, 20.496], [2.33, 3.775, 22.509], [9.329, 6.58, 22.45], [7.577, 6.626, 20.495], [7.715, 5.736, 16.593], [2.281, 9.466, 17.255], [5.828, 6.582, 22.449], [9.33, 3.771, 22.503], [2.365, 5.552, 18.789], [2.332, 10.462, 20.983], [9.41, 9.521, 17.126], [5.83, 1.334, 22.452], [5.83, 5.212, 20.978], [7.46, 3.026, 16.988], [9.241, 5.47, 18.78], [7.644, 6.873, 18.406], [4.05, 1.658, 18.46], [7.58, 9.349, 20.692], [5.83, 10.462, 20.982], [9.331, 9.02, 22.503], [5.831, 3.774, 22.506], [7.557, 1.569, 18.409], [4.078, 6.624, 20.492], [8.42, 6.601, 14.099], [0.719, 2.94, 16.694], [2.721, 4.205, 15.152], [3.934, 0.308, 16.971], [4.08, 4.097, 20.692], [4.08, 7.874, 22.08], [3.015, 1.024, 14.29], [4.158, 5.612, 16.855], [7.58, 2.627, 22.08], [5.619, 9.689, 16.833], [5.76, 4.144, 17.266], [4.08, 9.347, 20.693], [5.836, 0.191, 18.701], [2.371, 4.254, 17.123], [4.139, 6.983, 18.306], [9.332, 10.462, 20.98], [0.584, 9.348, 20.693], [2.33, 5.212, 20.979], [7.58, 4.098, 20.69], [4.101, 3.064, 17.048], [5.939, 7.009, 14.977], [5.917, 5.554, 18.812], [0.526, 5.443, 16.91], [2.279, 2.771, 18.669], [9.33, 1.33, 22.452], [0.579, 6.623, 20.495], [7.241, 3.242, 12.767], [1.358, 2.453, 14.546], [7.053, 2.173, 14.852], [7.626, 0.301, 16.754], [0.621, 4.423, 13.675], [0.954, 1.856, 12.189], [5.859, 3.952, 15.208], [4.802, 4.357, 12.434], [2.342, 8.028, 18.649], [3.958, 8.367, 16.714], [1.44, 5.42, 12.952], [2.178, 7.035, 11.639], [0.59, 8.27, 16.816], [8.523, 7.292, 12.656], [-0.105, 0.721, 14.194], [4.428, 5.444, 14.517], [9.279, 8.063, 18.558], [3.414, 4.713, 11.94], [8.97, 4.497, 13.353]]}, "run_times": ["melt and quench of 2 cells with the learned potential PET-MAD, 64 runs (162 atoms): 2,547 to 5,842 s each on 4 vCPUs (AMD EPYC, Intel Xeon).", "r²SCAN relaxation, 128 runs (162 atoms): 96 to 943 s each on 16 vCPUs (AMD EPYC, Intel Xeon).", "HSE06 single point, 4 runs (162 atoms): 410 to 901 s each on 16 vCPUs (AMD EPYC, Intel Xeon)."]}